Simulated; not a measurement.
{"formula": "Ba2Pd4In3Sn", "space_group": "P-4m2", "property": "Mössbauer parameters", "of": {"nucleus": "119Sn"}, "method": {"name": "r²SCAN", "program": "dft", "known_error": "In our tests its isomer shifts missed 27 measured ones by 0.12 mm/s on average, and its splittings were typically a quarter off, and too large for tin(II)."}, "notes": ["The parameters are for atoms at rest. Velocities are for the γ ray of 23.87 keV. The splitting has the sign of eQVzz, for the excited level's tabulated quadrupole moment Q of −132 mb (Stone, IAEA, INDC(NDS)-0833, 2021).", "The isomer shift is against CaSnO₃ or SnO₂, from the density at the nucleus by a straight line that is fitted to the measured shifts of 27 sites. How well it ranks similar crystals hasn't been tested.", "Spin–orbit coupling is left out, which can move the gradients at and beside In and Sn. In our tests it moved some heavy elements' by next to nothing, and Bi's in Bi₂Se₃ by over half."], "structure": {"cell": {"a": 4.826, "c": 10.595}, "sites": [["Ba", "2g", 0, 0.5, 0.239], ["Pd", "1a", 0, 0, 0], ["Pd", "1b", 0.5, 0.5, 0], ["Pd", "2g", 0, 0.5, 0.6235], ["In", "1c", 0.5, 0.5, 0.5], ["In", "2g", 0, 0.5, 0.8822], ["Sn", "1d", 0, 0, 0.5]], "relaxed_in": "r²SCAN", "starting_structure": "a calculated one from the Alexandria database"}, "values": {"sites": {"Sn": {"isomer_shift_mm_per_s": 1.95, "quadrupole_splitting_mm_per_s": 0.55, "Vzz_1e21_V_per_m2": -6.66, "asymmetry": 0, "Vzz_axis": "along c"}}}, "ground_state": {"method": "r²SCAN", "program": "dft", "energy_above_hull_meV_per_atom": 23, "magnetic_order": "none"}, "notes_on_the_results": {"notes": ["By Löwdin's projections, Sn's valence shell holds 1.38 s and 2.65 p electrons, of which the p orbital along the axis of Vzz holds 0.95 electrons, and the two across it 0.85 each on average. These counts move charge from anions to cations, so they compare only between sites with like neighbours, and to about 0.03 electron. In our tests an imbalance of under 0.2 electron followed the gradient poorly. In a few test crystals an s electron was worth about +3.6 mm/s of shift, and a p electron −0.4."]}, "run_times": {"this_property": ["r²SCAN single point with electric field gradients, 2 runs (10 atoms): 16 s (768 k-points) and 32 s (1,620 k-points) on 16 vCPUs (AMD EPYC).", "r²SCAN single point (10 atoms, 384 k-points): 49 s on 4 vCPUs (AMD EPYC).", "Together these used 16 vCPU-minutes."]}}